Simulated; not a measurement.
{"step": "CH2CCCHCHCH* + O* → CH2CCCHCHC* + OH*", "face": "Rh(211)", "about": "Part of a network of reactions for the thermal atomic layer deposition of Rh on itself. The slab was cut from the crystal at rev-vdW-DF2's lattice (a = 3.811 Å), and is 8.4 Å thick, with its lowest 50% of atoms held. It has (111) terraces three atoms wide, between (100) steps. In rev-vdW-DF2's tests of this slab with Cl, CO and an adatom, a finer k-mesh than the energies' moved an energy of adsorption by up to 0.02 eV (1.3%), a wider cell (where the site was the same) by 0.006 eV (0.4%), and more held layers by 0.03 eV (1.7%), where the percentages are of those energies' mean size. The clean slab has no moment in rev-vdW-DF2, but r²SCAN+rVV10 has a magnetic state that is 2 meV an atom lower, which isn't used.", "method": "Plane-wave PAW DFT in our DFT code. rev-vdW-DF2 made the structures and vibrations, from starts that learned potentials proposed, and r²SCAN+rVV10, optB88-vdW and RPBE are single points on those structures. optB88-vdW is close kin to rev-vdW-DF2, so their agreement shows little, and RPBE has no dispersion, so it binds large fragments too weakly. A star marks what is adsorbed. Each fragment is alone in its cell on a clean face, where a film that grows is crowded and rough. Energies are electronic, with no zero-point energy unless they say so. The slab is Rh72, with its lowest 36 atoms held, in a cell of 1.07 nm² by 25 Å, with a dipole correction. Its k-mesh is 2×2 shifted for structures and 3×3 for energies, which are extrapolated from a Gaussian smearing of 0.2 eV. Each energy had a search for lower electronic states. rev-vdW-DF2's also tested for a magnet, and the other methods have spin only where it found one. Wavenumbers are with the slab held still, so by the reduced mass the stretch of a bond to one of its atoms is too low, by up to about half where that atom is much the lighter. Reactants and products are each at their lowest found, and apart, from runs that aren't among those timed here. Atoms count as bonded within 1.22 times the sum of their covalent radii plus 0.1 Å, and hollows of different stacking aren't told apart.", "search": "The learned potential PET-MAD began 18 scans and 40 guesses with the bonds half made, and refined the lowest, which it also tried at 24 other places. Another learned potential climbed from 32 copies of the lowest tops. DFT tried 3 of the lowest paths, and a lower one may exist. Moves between sites and conformers are taken to be faster than the step. One calculator jumped between all these structures, which is the likely cause of any warning on its trajectory's energy.", "known_errors": ["Against 15 barriers of small molecules on Ru, Rh, Ir and NiAl, derived from measurements (three are those of functionals that match molecular beams, one of them RPBE), the mean absolute error was 0.41 eV (46% of the mean size) in rev-vdW-DF2, 0.50 (55%) in r²SCAN+rVV10, 0.35 (39%) in optB88-vdW and 0.16 (18%) in RPBE. On average rev-vdW-DF2 put the 7 from the gas 0.56 eV (77%) too low, the 5 splittings on the surface 0.29 eV (31%) too low and the 3 recombinations 0.28 eV (22%) too high. In rev-vdW-DF2, 29 differences between them of over 0.2 eV (0.87 on average) were 58% off, and 86% had the right sign. So rev-vdW-DF2 missed our pass mark (0.2 eV and 25%, with differences under 50% off and 85% right in sign). RPBE met it. Trends between faces are barely tested. No measured case had a halogen, a precursor or a large ligand, or was on Mo or a silicide.", "A random 162 steps were searched again on PET-MAD alone, about three times as hard and from another seed. In rev-vdW-DF2 its top was over 0.1 eV lower (about 14% of a typical barrier) in 24, and that much higher in 11. Only 10 of the lower ones were converged saddles that lead to the products, and those were at most 0.5 eV lower.", "As a test of the program alone, VASP made r²SCAN+rVV10 single points on the same structures for 1099 steps of smaller fragments without spin. Its barriers differed from our DFT code's by a mean 0.004 eV (0.6% of their mean size), and by at most 0.03."], "outcome": "The top is a saddle that was converged on DFT's forces, with a negative curvature along its mode. DFT relaxations from its two sides gave the structures before and after it. Those could stop at 0.05 eV/Å, so either may be a shelf and no true minimum.", "top_above_the_reactants_eV": {"rev-vdW-DF2": 1.19, "r²SCAN+rVV10": 1.17, "optB88-vdW": 1.23, "RPBE": 1.34, "range": "0.17 eV, 14% of their mean size (0.06 eV without RPBE)"}, "reaction_energy_eV": {"rev-vdW-DF2": -0.43, "r²SCAN+rVV10": -0.53, "optB88-vdW": -0.38, "RPBE": -0.44, "range": "0.15 eV, 34% of their mean size (0.15 eV without RPBE)", "signs": "agree"}, "rates": {"about": "By transition-state theory, at kT/h over the highest in free energy of the top and the two sides, with no tunnelling, diffusion or count of equivalent paths. Where two fragments meet, a constant is per site, and is to be multiplied by both coverages. The adsorbate's atoms vibrate harmonically on a rigid slab, with imaginary modes and those under 50 cm⁻¹ raised to that, which understates the entropy of what is loosely bound.", "°C": [200, 300, 400], "forward": {"rev-vdW-DF2_zero_point_change_to_the_top_eV": -0.1, "rev-vdW-DF2_prefactor_over_the_top_at_300_°C_per_s": "4.3e+12", "log10_rate_constant_per_s": {"rev-vdW-DF2": [1.0, 3.1, 4.5], "r²SCAN+rVV10": [1.3, 3.3, 4.7], "optB88-vdW": [0.6, 2.7, 4.2], "RPBE": [-0.6, 1.8, 3.4], "range": [1.9, 1.5, 1.3], "range_without_RPBE": [0.7, 0.6, 0.5]}}, "backward": {"rev-vdW-DF2_zero_point_change_to_the_top_eV": -0.13, "rev-vdW-DF2_prefactor_over_the_top_at_300_°C_per_s": "2.9e+12", "log10_rate_constant_per_s": {"rev-vdW-DF2": [-3.5, -0.7, 1.3], "r²SCAN+rVV10": [-4.3, -1.3, 0.7], "optB88-vdW": [-3.3, -0.5, 1.4], "RPBE": [-5.1, -2.0, 0.2], "range": [1.8, 1.5, 1.2], "range_without_RPBE": [1.0, 0.8, 0.7]}}}, "in_rev-vdW-DF2": {"apart": {"CH2CCCHCHCH*": "C to 2 Rh (×3); C to 1 Rh (×3)", "O*": "O to 2 Rh", "CH2CCCHCHC*": "C to 3 Rh; C to 1 Rh (×3); C to 2 Rh (×2)", "OH*": "O to 2 Rh"}, "along_the_path": {"before": {"eV_against_the_top_on_the_structures_mesh": -0.61, "parting_C1–H2_Å": 1.1, "forming_H2–O12_Å": 2.26, "bonded": "C to 2 Rh (×3); C to 1 Rh (×3); O to 2 Rh"}, "top": {"eV_against_the_top_on_the_structures_mesh": 0.0, "parting_C1–H2_Å": 1.37, "forming_H2–O12_Å": 1.22, "bonded": "C to 2 Rh (×3); C to 1 Rh (×3); O to 2 Rh"}, "after": {"eV_against_the_top_on_the_structures_mesh": -0.38, "parting_C1–H2_Å": 2.35, "forming_H2–O12_Å": 0.98, "bonded": "C to 2 Rh (×3); C to 1 Rh (×3); O to 2 Rh"}}, "at_the_top": {"bonds_to_the_slab_Å": {"C1–Rh(s)": [1.97, 2.04], "C3–Rh(s)": [2.35], "C5–Rh(s)": [2.2], "C7–Rh(s)": [2.0, 2.13], "C8–Rh(s)": [2.03, 2.17], "C9–Rh(s)": [2.16], "O12–Rh(s)": [1.98, 2.03]}, "own_bonds_Å": {"C1–H2": 1.37, "C1–C3": 1.41, "C3–C5": 1.45, "C5–C7": 1.43, "C7–C8": 1.44, "C8–C9": 1.42, "H2–O12": 1.22}, "bader_charge_e": -1.22, "bader_charges_e": {"C1": -0.38, "C3": -0.06, "C5": -0.07, "C7": -0.18, "C8": -0.19, "C9": -0.1, "O12": -0.83}, "work_function_eV": {"clean": 5.15, "with_it": 4.66}, "d_band_centre_of_the_bonded_atoms_when_clean_eV": -1.73, "largest_move_of_a_slab_atom_Å": 0.13, "wavenumbers_cm-1": "1413i 173 225 231 276 302 333 335 355 395 402 453 481 503 536 616 671 693 772 859 873 936 977 1058 1103 1164 1220 1236 1300 1363 1387 1418 2978 2998 3014 3077", "structure_Å": "C1 0.00 0.00 0.58; H2 -0.98 0.93 0.83; C3 0.44 -0.89 1.59; H4 -0.06 -0.80 2.56; C5 1.57 -1.80 1.58; H6 1.79 -2.27 2.55; C7 2.50 -2.01 0.52; C8 3.65 -2.88 0.56; C9 4.07 -3.76 1.59; H10 5.12 -4.05 1.65; H11 3.53 -3.78 2.54; O12 -2.01 1.56 0.66; Rh(s) 0.25 0.28 -1.35; Rh(s) -1.24 -1.55 0.09; Rh(s) 0.81 -3.25 0.10; Rh(s) 2.30 -1.40 -1.38; Rh(s) 4.39 -3.11 -1.32; Rh(s) 3.00 -4.90 0.10; Rh(s) -1.86 2.01 -1.32; Rh(s) -3.32 0.21 0.02"}}, "run_times": ["a search for a fragment's poses with the learned potential PET-MAD (83 atoms): 791 s on 16 vCPUs (AMD EPYC).", "a search for a step's saddles with the learned potential PET-MAD (84 atoms): 2,665 s on 16 vCPUs (Intel Xeon).", "rev-vdW-DF2 search for a saddle and its ends in our DFT code, with the learned potential PET-MAD choosing the steps (84 atoms): 688 s on 16 vCPUs (AMD EPYC).", "rev-vdW-DF2 relaxation of a slab in our DFT code (72 atoms): 34 s on 16 vCPUs (AMD EPYC).", "rev-vdW-DF2 single point on a slab in our DFT code, with a search for lower electronic states, 3 runs (72 to 84 atoms): 25 to 687 s each on 16 vCPUs (AMD EPYC, Intel Xeon).", "r²SCAN+rVV10 single point on a slab in our DFT code, with a search for lower electronic states, 2 runs (72 to 84 atoms): 122 to 222 s each on 16 vCPUs (AMD EPYC).", "optB88-vdW single point on a slab in our DFT code, with a search for lower electronic states, 2 runs (72 to 84 atoms): 38 to 82 s each on 16 vCPUs (AMD EPYC).", "RPBE single point on a slab in our DFT code, with a search for lower electronic states, 2 runs (72 to 84 atoms): 29 to 44 s each on 16 vCPUs (AMD EPYC).", "searches for saddles and their ends with a learned potential, and not DFT (84 atoms): 22 s on one shared H100.", "rev-vdW-DF2 force constants of an adsorbate by finite differences in our DFT code, 2 runs (84 atoms): 599 to 844 s each on 16 vCPUs (AMD EPYC)."]}